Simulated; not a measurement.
{"formula": "Na4Ni7(PO4)6", "space_group": "Cm", "property": "effective masses", "method": {"name": "r²SCAN+U without spin–orbit coupling or phonons, as the bare bands' conductivity masses, averaged over each edge's carriers at 300 K", "program": "The DFT code and BoltzTraP2 26.3.1"}, "notes": ["A carrier's mass is the harmonic mean over directions.", "The distance to the next band is the least at one k-point, among the states within 0.1 eV of the edge.", "The moments are held in their order, which a real crystal may have lost at 300 K. Another order, even of nearly the same energy, can halve or double a heavy mass.", "Values are capped at 50 mₑ. A heavier mass is only rough, and the interpolation's noise can make it far too light.", "These masses can depend strongly on the U, and with the same U two codes differed by a quarter in one of our tests. Real carriers in such a crystal may hop as small polarons, which are left out.", "The remaining notes are on the crystal's structure and ground state.", "In our tests on oxides of divalent Mn or Ni, the gap in r²SCAN with a U was mostly too narrow, by up to 1.8 eV.", "r²SCAN+U can choose the wrong magnetic order, or give one to a crystal that really has none."], "caution": "Some of these results are doubtful; see the notes after them.", "values": {"electron_mass_mₑ": "over 50", "electron_masses_by_direction_mₑ": {"along b": "over 50", "along a": "over 50", "normal to the ab plane": "over 50"}, "electron_density_of_states_mass_mₑ": 17, "effective_density_of_conduction_states_at_300_K_per_cm3": 1.8e+21, "distance_to_the_next_conduction_band_of_its_spin_eV": 0.09, "hole_mass_mₑ": 8.1, "hole_masses_by_direction_mₑ": {"along b": 4.4, "at 2° from a": 7.3, "at 2° from the normal to the ab plane": "over 50"}, "hole_density_of_states_mass_mₑ": 6.0, "effective_density_of_valence_states_at_300_K_per_cm3": 3.7e+20, "distance_to_the_next_valence_band_of_its_spin_eV": 0.0}, "structure": {"cell": {"a": 10.624, "b": 13.968, "c": 6.443, "beta": 104.84}, "sites": [["Na", "2a", 0, 0, 0], ["Na", "2a", 0.3472, 0, 0.0617], ["Na", "4b", 0.1604, 0.3747, -0.0024], ["Ni", "2a", 0.2733, 0, 0.5393], ["Ni", "4b", 0.1034, 0.188, 0.7202], ["Ni", "4b", 0.2728, 0.3752, 0.5374], ["Ni", "4b", 0.4435, 0.194, 0.357], ["P", "2a", 0.5821, 0, 0.5739], ["P", "2a", 0.9605, 0, 0.4966], ["P", "4b", 0.1799, 0.1887, 0.2587], ["P", "4b", 0.3663, 0.1922, 0.8217], ["O", "2a", 0.0698, 0, 0.3873], ["O", "2a", 0.4744, 0, 0.6875], ["O", "2a", 0.7186, 0, 0.7384], ["O", "2a", 0.8211, 0, 0.3436], ["O", "4b", 0.0815, 0.41, 0.4312], ["O", "4b", 0.0851, 0.2029, 0.4005], ["O", "4b", 0.1048, 0.1696, 0.0294], ["O", "4b", 0.2691, 0.1072, 0.7514], ["O", "4b", 0.2695, 0.2804, 0.2884], ["O", "4b", 0.2732, 0.2813, 0.79], ["O", "4b", 0.2813, 0.1063, 0.3286], ["O", "4b", 0.4438, 0.1698, 0.0492], ["O", "4b", 0.4631, 0.2065, 0.6823], ["O", "4b", 0.463, 0.4116, 0.6464]], "relaxed_in": "r²SCAN+U (U = 2.4 eV on Ni)", "starting_structure": "a measured one from the Crystallography Open Database"}, "ground_state": {"method": "r²SCAN+U", "program": "dft", "energy_above_hull_meV_per_atom": 2, "magnetic_order": "antiferromagnetic"}, "notes_on_the_results": {"notes": ["Electrons: 320 mₑ along b, 1400 along a and 21000 normal to the ab plane, with a harmonic mean of 770. Their density-of-states mass, with all bands and valleys, is 17.1 mₑ. At the edge's own wavevector, the next band of its spin lies 0.10 eV higher. Among the states within 0.1 eV of the edge, that vertical distance falls to about 0.09 eV.", "Holes: 4.41 mₑ along b, 7.29 at 2° from a and 120 at 2° from the normal to the ab plane, with a harmonic mean of 8.06. Their density-of-states mass, with all bands and valleys, is 5.98 mₑ. At the edge's own wavevector, the next band of its spin lies 0.05 eV lower. Among the states within 0.1 eV of the edge, that vertical distance falls to zero.", "The magnetic cell is twice as large as the crystal's primitive cell. That folds the bands, so the next band can be the same one, brought from another wavevector."], "on_the_method": {"known_error": "We have no test on magnets or on bands as narrow as its electrons' and holes', whose masses depend strongly on the functional and the U, and whose real carriers often hop as small polarons."}}, "run_times": {"this_property": ["r²SCAN+U single point with band energies, 8 runs (82 atoms, 48 k-points, spin-polarised): from 2.6 min (bands at 22 k-points) to 10 min (bands at 108 k-points) on 16 vCPUs (AMD EPYC), summing to 67 min.", "BoltzTraP2, band interpolation and Boltzmann transport (82 atoms, 28 bands, 124 irreducible k-points): 4 s on 4 vCPUs (Intel Xeon).", "Together these used 18 vCPU-hours."]}}